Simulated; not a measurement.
{"formula": "Ba2ZnCoO2Te2", "space_group": "P3m1", "property": "Bader charges", "method": {"name": "r²SCAN+rVV10, with Bader's analysis of the density", "program": "our DFT code", "known_error": "In our tests on over 100 crystals, our DFT code's and VASP's mean charges of an element differed by 0.01 e in the median, and by about 0.3 e at most, in perchlorates, where our DFT code's match a calculation with all the electrons."}, "notes": ["A Bader charge is not an oxidation state: in a salt it's usually smaller, and in an alloy it also counts how the atoms share the space.", "Our own script averages the atoms' charges, and gives any maximum of the density on a bond between two like atoms of a non-metal or metalloid to those atoms.", "The values leave out spin–orbit coupling.", "The remaining notes are on the crystal's structure and ground state.", "Without a U, the gap in r²SCAN+rVV10 of a compound with moments on an open d shell can be several times too narrow.", "r²SCAN+rVV10 can choose the wrong magnetic order, or give one to a crystal that really has none.", "r²SCAN puts the magnetic metals Cr, Fe and Co too low in energy beside many of their compounds, so this crystal's energy above the hull may be too high."], "caution": "The crystal's structure or ground state is in some doubt; see the notes after the results.", "values": {"mean_charges_e": {"Ba": 1.49, "Zn": 0.78, "Co": 0.74, "O": -1.35, "Te": -0.91}, "mean_basin_volumes_Å3": {"Ba": 26.8, "Zn": 15.3, "Co": 15.3, "O": 17.7, "Te": 40.4}}, "structure": {"cell": {"a": 4.293, "c": 12.559}, "sites": [["Ba", "1a", 0, 0, 0], ["Ba", "1b", "1/3", "2/3", 0.4944], ["Zn", "1c", "2/3", "1/3", 0.7021], ["Co", "1c", "2/3", "1/3", 0.2052], ["O", "1c", "2/3", "1/3", 0.0587], ["O", "1c", "2/3", "1/3", 0.5523], ["Te", "1a", 0, 0, 0.2797], ["Te", "1b", "1/3", "2/3", 0.785]], "relaxed_in": "r²SCAN+rVV10", "starting_structure": "a calculated one from the Open Quantum Materials Database"}, "ground_state": {"method": "r²SCAN+rVV10", "program": "our DFT code", "energy_above_hull_meV_per_atom": 59, "magnetic_order": "antiferromagnetic"}, "notes_on_the_results": {"notes": ["The remaining notes are on the crystal's structure and ground state.", "A non-collinear magnetic order, of which none was calculated, is likely to be lower.", "In its magnetic order, a distortion shifts atoms by up to 0.01 Å, which is averaged out in the structure that is given."]}, "run_times": {"this_property": ["Our DFT code, r²SCAN+rVV10 single point with Bader charges (32 atoms, 72 k-points, spin-polarised): 4.3 min on 16 vCPUs (AMD EPYC)."]}}